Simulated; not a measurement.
{"formula": "NaSrP3O9", "space_group": "P-1", "property": "lattice thermal conductivity", "of": {"temperature_K": 300}, "method": {"name": "the phonons' Boltzmann equation with three-phonon, four-phonon and isotope scattering, and wave-like tunnelling between branches, on forces from r²SCAN", "program": "The DFT code, phono3py 4.13 and FourPhonon 1.3, with our own scripts for the force constants", "known_error": "In our test of r²SCAN near 300 K on 44 crystals that are bonded in three dimensions, it lay typically 13% above single crystals' measured values and 50% above polycrystals', and one in ten was off by a factor of 2."}, "notes": ["The crystal is taken as perfectly ordered, and any mixing of its elements on one kind of site, as in a solid solution, would usually lower the conductivity, and greatly if their masses differ widely.", "The conductivity is a mean over directions, for the perfect lattice as it is at 0 K, whether or not that survives to this temperature.", "The force constants were fitted to the forces in 142 randomly displaced supercells, with Born charges found by perturbation theory with r²SCAN.", "The strongest bonds set the cubic forces' share, which says little of a loosely held atom.", "The carriers' medians are weighted by the heat that each mode carries, and that of the free path needn't be the product of the other two. These medians follow whichever modes still carry the heat, so more scattering can raise them.", "The carriers' speed along a direction is only its part that way, and the figures that name no direction are of the mean.", "Branches are counted from the lowest at each wavevector.", "The phonons' mesh has 175 wavevectors, and a listed mode's share of the heat is that of all its equivalent wavevectors together. The modes nearest Γ also stand for the longer waves that the mesh misses, so their shares, and those of the lowest frequencies, depend on the mesh. The four-phonon rates are sampled at random, so the lifetime and share of a mode that is scattered mostly that way can be far off.", "Tunnelling between branches is in the conductivity, and is left out of the shares of the heat and of the medians.", "An element's sites are numbered in the order in which the structure lists them.", "Wavevectors q are in the reciprocal axes of the conventional cell.", "The remaining notes are on the crystal's structure and ground state.", "The gap in r²SCAN is typically 20 to 30% too narrow, by our tests."], "structure": {"cell": {"a": 6.826, "b": 7.158, "c": 7.733, "alpha": 83.95, "beta": 80.48, "gamma": 82.96}, "sites": [["Na", "2i", 0.0354, 0.1299, 0.1555], ["Sr", "2i", 0.4888, 0.769, 0.857], ["P", "2i", 0.1032, 0.6186, 0.2232], ["P", "2i", 0.2975, 0.8356, 0.4442], ["P", "2i", 0.3342, 0.2886, 0.7715], ["O", "2i", 0.1315, 0.3539, 0.6992], ["O", "2i", 0.147, 0.7642, 0.0726], ["O", "2i", 0.1615, 0.4152, 0.2], ["O", "2i", 0.1894, 0.6683, 0.3918], ["O", "2i", 0.2462, 0.8437, 0.6377], ["O", "2i", 0.2699, 0.0087, 0.3228], ["O", "2i", 0.3196, 0.1148, 0.8983], ["O", "2i", 0.416, 0.4436, 0.8423], ["O", "2i", 0.4683, 0.2444, 0.5868]], "relaxed_in": "r²SCAN", "starting_structure": "a calculated one from the Materials Project"}, "values": {"conductivity_W_per_m_K": 1.6, "conductivity_by_axis_W_per_m_K": {"a": 2.5, "b": 1.2, "c": 1.2}, "principal_conductivities_W_per_m_K": [1.1, 1.2, 2.6], "isotopically_pure_conductivity_W_per_m_K": 1.6, "conductivity_in_100_nm_grains_W_per_m_K": 1.5, "conductivity_by_axis_within_one_100_nm_grain_W_per_m_K": {"a": 2.3, "b": 1.1, "c": 1.1}, "frequency_below_which_heat_is_carried_in_100_nm_grains_cm-1": {"50%": 61, "90%": 535}, "percent_of_heat_by_the_lowest_three_branches_in_100_nm_grains": 59, "lattice_thermal_diffusivity_mm2_per_s": 0.8, "isochoric_heat_capacity_MJ_per_m3_K": 2.06, "heat_carriers": {"median_free_path_nm": 9.6, "median_speed_km_per_s": 2.7, "median_lifetime_ps": 3.2, "percent_of_heat_capacity_that_carries_half_the_heat": 0.89}, "heat_carriers_along_the_best_direction": {"median_speed_km_per_s": 1.8, "median_lifetime_ps": 2.1, "percent_of_heat_capacity_that_carries_half_the_heat": 1.0}, "heat_carriers_along_the_worst_direction": {"median_speed_km_per_s": 1.9, "median_lifetime_ps": 4.8, "percent_of_heat_capacity_that_carries_half_the_heat": 0.29}, "frequency_below_which_heat_is_carried_cm-1": {"50%": 56, "90%": 522}, "percent_of_heat_by_frequency_cm-1": {"0 to 100": 69, "100 to 200": 10, "200 to 300": 3, "300 to 400": 2, "400 to 500": 5, "500 to 600": 5, "600 to 700": 0, "over 700": 5}, "percent_of_heat_by_branch": {"1": 21, "2": 24, "3": 20, "4": 1, "5": 1, "6": 1, "7 to 84": 31}, "modes_that_carry_the_most_heat": [{"branch": 3, "at": "q = (0, 0, 1/5)", "equivalent_wavevectors": 2, "frequency_cm-1": 41, "speed_km_per_s": 4.5, "lifetime_ps": 11, "percent_of_heat": 4.2}, {"branch": 3, "at": "q = (1/7, 0, 0)", "equivalent_wavevectors": 2, "frequency_cm-1": 51, "speed_km_per_s": 6.8, "lifetime_ps": 6.0, "percent_of_heat": 4.0}, {"branch": 3, "at": "q = (1/7, 0, 1/5)", "equivalent_wavevectors": 2, "frequency_cm-1": 61, "speed_km_per_s": 5.5, "lifetime_ps": 4.7, "percent_of_heat": 2.5}, {"branch": 2, "at": "q = (1/7, 0, 1/5)", "equivalent_wavevectors": 2, "frequency_cm-1": 35, "speed_km_per_s": 3.3, "lifetime_ps": 12, "percent_of_heat": 2.4}, {"branch": 2, "at": "q = (1/7, 0, 0)", "equivalent_wavevectors": 2, "frequency_cm-1": 23, "speed_km_per_s": 3.3, "lifetime_ps": 14, "percent_of_heat": 2.3}, {"branch": 2, "at": "q = (0, 1/5, 0)", "equivalent_wavevectors": 2, "frequency_cm-1": 28, "speed_km_per_s": 3.1, "lifetime_ps": 10, "percent_of_heat": 2.1}, {"branch": 1, "at": "q = (0, 1/5, 0)", "equivalent_wavevectors": 2, "frequency_cm-1": 23, "speed_km_per_s": 2.8, "lifetime_ps": 12, "percent_of_heat": 2.1}, {"branch": 2, "at": "q = (0, 0, 1/5)", "equivalent_wavevectors": 2, "frequency_cm-1": 28, "speed_km_per_s": 3.2, "lifetime_ps": 11, "percent_of_heat": 2.1}], "heat_capacity_weighted_anharmonic_linewidth_percent_of_frequency": 3.7, "cubic_forces_at_classical_thermal_displacements_percent_of_harmonic": 13, "four_phonon_percent_of_heat_carrying_phonons_scattering": 21, "tunnelling_percent_of_conductivity": 24}, "ground_state": {"method": "r²SCAN", "program": "dft", "energy_above_hull_meV_per_atom": 0, "magnetic_order": "none"}, "notes_on_the_results": {"notes": ["The direction of the lowest principal value lies 22° from the normal to a and b.", "The conductivity would be 26% higher without four-phonon scattering, and unchanged in the relaxation-time approximation.", "Our own correction for the longest sound waves, which phono3py's mesh samples poorly, gives 13% of the conductivity.", "The grains' walls are taken to scatter every phonon. The conductivity in grains includes 0.39 W/(m K) of tunnelling, which was calculated again with the walls' scattering added to the modes' widths. The values by axis within one grain include tunnelling.", "Tunnelling isn't calculated again for the mean values without four-phonon scattering and with one isotope of each element, but is held at 0.39 W/(m K).", "By the fitted force constants, the lowest optical mode at Γ is 78 cm⁻¹, with 58% of its kinetic energy on O (11% on O6) and 33% on P (15% on P2 and 14% on P1); and the lowest mode of the waves that double the cell, at q = (1/2, 0, 0), is 40 cm⁻¹, moving the atoms mostly along b, with 45% of its kinetic energy on O (12% on O8), 33% on Sr and 19% on P. A mode can be low because its atoms are heavy, so these shares needn't show which atom is held most loosely.", "A separate calculation of its harmonic spectrum, by frozen waves, found no imaginary mode at its own wavevectors."]}, "run_times": {"this_property": ["Drawing of randomly displaced supercells: 6 s on 4 vCPUs (AMD EPYC).", "r²SCAN single point, 146 runs: from 7 s (84 atoms, 4 k-points) to 44 s (140 atoms, 2×2×2 k-mesh) on 16 vCPUs (AMD EPYC), summing to 36 min.", "r²SCAN DFPT permittivity and Born charges with their ground state (28 atoms, 36 k-points, further k-points of its own for the field's response): 26 s on 16 vCPUs (AMD EPYC).", "phono3py and FourPhonon, phonon Boltzmann transport with three-phonon scattering and randomly sampled four-phonon processes, after a fit of force constants to given forces (28 atoms, 175 three-phonon q-points): 29 min on 32 vCPUs (AMD EPYC).", "Together these used 25 vCPU-hours."]}}